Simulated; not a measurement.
{"formula": "LaFeSiN", "space_group": "P4/nmm", "property": "magnetic moments under pressure", "method": {"name": "r²SCAN, from cells of slightly less and more volume with the shape and atoms relaxed, at 0 K", "program": "dft", "known_error": "In our tests of r²SCAN on three strongly magnetic metals, the net moment's fall with pressure was within 12% of the measured one in two of them, but three times too small in YFe₂, and in 29 crystals whose d ln m/d ln V was 1 or more, another meta-GGA found no magnetic order in half, and typically differed by a factor of two in the rest."}, "notes": ["The remaining notes are on the crystal's structure and ground state.", "r²SCAN can give a metal moments that are too large, or that the real one lacks, and can choose the wrong order."], "values": {"log_moment_slope_with_log_volume": 1.37, "hydrostatic_bulk_modulus_GPa": 137}, "structure": {"origin_choice": 2, "cell": {"a": 3.797, "c": 8.634}, "sites": [["La", "2c", 0.25, 0.25, 0.3436], ["Fe", "2a", 0.75, 0.25, 0], ["Si", "2c", 0.25, 0.25, 0.839], ["N", "2c", 0.25, 0.25, 0.6336]], "relaxed_in": "r²SCAN", "starting_structure": "a guess, made by putting other elements into another crystal's structure, and relaxing or resizing it with learned potentials"}, "ground_state": {"method": "r²SCAN", "program": "dft", "energy_above_hull_meV_per_atom": 0, "magnetic_order": "ferromagnetic"}, "notes_on_the_results": {"notes": ["With 2% less and more volume (steps of 0.02 in ln V), and the shape and atoms relaxed, in the same magnetic order, the pressure changes by +2.89 and −2.58 GPa, which is a bulk modulus of 137 GPa. Each 1% of volume changes a by 0.38% and c by 0.24%.", "The integral of the spin density's size, which is 0.64 μB per atom, changes by −2.42% when squeezed and by +3.06% when stretched, so d ln m/d ln V is 1.37. The net moment changes by −0.016 and +0.029 μB per formula unit."]}, "run_times": {"this_property": ["r²SCAN relaxation in a fixed cell, 5 runs (8 atoms, 648 k-points, spin-polarised): from 14 s (2 steps) to 23 s (5 steps) on 16 vCPUs (AMD EPYC), summing to 89 s."]}}